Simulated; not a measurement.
{"formula": "PbZrS3", "space_group": "Pnma", "property": "electric field gradients and quadrupole couplings", "method": {"name": "r²SCAN", "program": "dft", "known_error": "In our tests on 74 crystals, 83 quadrupole couplings of various elements lay typically 10% from the measured ones, and within 25% four times in five, though small ones can be far off."}, "notes": ["The gradients are for atoms at rest. Vzz is the tensor's principal value of largest size. A coupling is the size of eQVzz/h, for the isotope's tabulated quadrupole moment Q (Stone, IAEA, INDC(NDS)-0833, 2021). A site's number counts its element's sites in the structure's order.", "Spin–orbit coupling is left out, which can move the gradients at and beside Pb. In our tests it moved some heavy elements' by next to nothing, and Bi's in Bi₂Se₃ by over half.", "We haven't compared a gradient at Pb with measurement, so the known error doesn't cover it."], "caution": "The crystal's structure or ground state is in some doubt; see the notes after the results.", "structure": {"cell": {"a": 9.239, "b": 3.801, "c": 14.027}, "sites": [["Pb", "4c", 0.026, 0.25, 0.1734], ["Zr", "4c", 0.1659, 0.25, 0.5482], ["S", "4c", 0.0084, 0.25, 0.3952], ["S", "4c", 0.1708, 0.25, 0.9897], ["S", "4c", 0.2717, 0.25, 0.714]], "relaxed_in": "r²SCAN", "starting_structure": "a measured one from the Crystallography Open Database"}, "values": {"sites": {"Pb": {"Vzz_1e21_V_per_m2": 19.4, "asymmetry": 0.8}, "Zr": {"Vzz_1e21_V_per_m2": -2.31, "asymmetry": 0.64, "isotope": "91Zr", "quadrupole_coupling_size_MHz": 9.84, "highest_NQR_line_MHz": 2.76}, "S1": {"Vzz_1e21_V_per_m2": -1.53, "asymmetry": 0.24, "Vzz_axis": "at 44° to its shortest bond (to Zr)", "isotope": "33S", "quadrupole_coupling_size_MHz": 2.57, "highest_NQR_line_MHz": 1.3}, "S2": {"Vzz_1e21_V_per_m2": 3.2, "asymmetry": 0.18, "Vzz_axis": "at 88° to its shortest bond (to Zr)", "isotope": "33S", "quadrupole_coupling_size_MHz": 5.36, "highest_NQR_line_MHz": 2.7}, "S3": {"Vzz_1e21_V_per_m2": -6.27, "asymmetry": 0.39, "Vzz_axis": "towards a neighbouring Zr", "isotope": "33S", "quadrupole_coupling_size_MHz": 10.5, "highest_NQR_line_MHz": 5.39}}}, "ground_state": {"method": "r²SCAN", "program": "dft", "energy_above_hull_meV_per_atom": 0, "magnetic_order": "none"}, "notes_on_the_results": {"notes": ["By Löwdin's projections, S1's p orbital along the axis of Vzz holds 1.60 electrons, and the two across it 1.56 each on average; S2's p orbital along the axis of Vzz holds 1.53 electrons, and the two across it 1.59 each on average; S3's p orbital along the axis of Vzz holds 1.65 electrons, and the two across it 1.50 each on average. These counts move charge from anions to cations, so they compare only between sites with like neighbours, and to about 0.03 electron. In our tests an imbalance of under 0.2 electron followed the gradient poorly.", "The remaining notes are on the crystal's structure and ground state.", "Spin–orbit coupling narrows the gap in r²SCAN little, if at all. In our tests on such compounds of Pb, Bi or Po, that gap was typically 20 to 30% narrower than HSE06's, which may itself be too wide."]}, "run_times": {"this_property": ["r²SCAN single point with electric field gradients (20 atoms, 84 k-points): 28 s on 4 vCPUs (AMD EPYC).", "r²SCAN single point (20 atoms, 84 k-points): 37 s on 4 vCPUs (AMD EPYC).", "Together these used 4.3 vCPU-minutes."]}}